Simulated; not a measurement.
{"formula": "Hf(SO4)2·4H2O", "space_group": "Fddd", "property": "band gap", "method": {"name": "HSE06, without phonons or spin–orbit coupling, but for the values that name the coupling", "program": "dft"}, "notes": ["HSE06's band edges were sought on its k-mesh, at points where the ground state's bands lie at or near their edges, and where its own levels pointed to a narrower gap. So a place that symmetry doesn't fix is usually taken from those bands, and is only rough.", "The change that spin–orbit coupling makes to the gap is from HSE06 made self-consistent with it.", "Coordinates of k are in the reciprocal axes of the conventional cell."], "values": {"band_gap_eV": 6.66, "gap_type": "indirect, but nearly direct", "valence_top_at": "near k = (0.27, 1, 1)", "conduction_bottom_at": "zone-boundary point k = (0, 1, 0)", "least_direct_gap_eV": 6.68, "least_direct_gap_at": "zone-boundary point k = (0, 1, 0)", "band_gap_with_spin_orbit_eV": 6.65, "least_direct_gap_with_spin_orbit_eV": 6.68}, "structure": {"origin_choice": 2, "cell": {"a": 5.398, "b": 11.646, "c": 25.744}, "sites": [["Hf", "8a", 0.125, 0.125, 0.125], ["H", "32h", 0.0644, 0.2465, 0.9418], ["H", "32h", 0.1168, 0.3562, 0.2751], ["S", "16g", 0.125, 0.125, 0.4315], ["O", "32h", 0.0949, 0.3195, 0.3094], ["O", "32h", 0.0956, 0.0235, 0.8528], ["O", "32h", 0.0967, 0.3564, 0.7135]], "relaxed_in": "r²SCAN+rVV10", "starting_structure": "a measured one from the Crystallography Open Database"}, "ground_state": {"method": "r²SCAN+rVV10", "program": "dft", "energy_above_hull_meV_per_atom": 0, "band_gap_eV": 5.31, "band_gap_with_spin_orbit_eV": 5.3, "magnetic_order": "none"}, "notes_on_the_results": {"on_the_method": {"known_error": "In our tests on 19 crystals other than halides to which it gave over 6 eV, HSE06 missed the measured gap, mostly an edge of absorption, by 0.65 eV on average, and was usually too narrow."}}, "run_times": {"this_property": ["HSE06 single point with band energies, 2 runs (46 atoms): 29 s (12 k-points, bands at 2 k-points) and 39 s (15 k-points, bands at 5 k-points) on 16 vCPUs (AMD EPYC).", "HSE06+SOC single point with band energies (46 atoms, 12 k-points, bands at 2 k-points): 2.4 min on 32 vCPUs (AMD EPYC).", "Together these used 95 vCPU-minutes."]}}